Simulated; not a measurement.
{"formula": "Mg2C3", "space_group": "Pnnm", "property": "lattice thermal conductivity", "of": {"temperature_K": 300}, "method": {"name": "the phonons' Boltzmann equation with three-phonon, four-phonon and isotope scattering, and wave-like tunnelling between branches, on forces from r²SCAN", "program": "The DFT code, phono3py 4.13 and FourPhonon 1.3, with our own scripts for the force constants", "known_error": "In our test of r²SCAN near 300 K on 44 crystals that are bonded in three dimensions, it lay typically 13% above single crystals' measured values and 50% above polycrystals', and one in ten was off by a factor of 2."}, "notes": ["The conductivity is a mean over directions, for the perfect lattice as it is at 0 K, whether or not that survives to this temperature.", "The force constants were fitted to the forces in 128 randomly displaced supercells, with Born charges found by perturbation theory with r²SCAN.", "The strongest bonds set the cubic forces' share, which says little of a loosely held atom.", "The carriers' medians are weighted by the heat that each mode carries, and that of the free path needn't be the product of the other two. These medians follow whichever modes still carry the heat, so more scattering can raise them.", "Branches are counted from the lowest at each wavevector.", "The phonons' mesh has 1,053 wavevectors, and a listed mode's share of the heat is that of all its equivalent wavevectors together. The modes nearest Γ also stand for the longer waves that the mesh misses, so their shares, and those of the lowest frequencies, depend on the mesh.", "Tunnelling between branches is in the conductivity, and is left out of the shares of the heat and of the medians. Tunnelling isn't calculated again for any figure in grains, with one isotope or without four-phonon scattering.", "The grains' walls are taken to scatter every phonon.", "Wavevectors q are in the reciprocal axes of the conventional cell.", "The remaining notes are on the crystal's structure and ground state.", "The gap in r²SCAN is typically 20 to 30% too narrow, by our tests."], "values": {"conductivity_W_per_m_K": 29, "conductivity_by_axis_W_per_m_K": {"a": 33, "b": 24, "c": 31}, "isotopically_pure_conductivity_W_per_m_K": 31, "conductivity_in_100_nm_grains_W_per_m_K": 17, "lattice_thermal_diffusivity_mm2_per_s": 13, "isochoric_heat_capacity_MJ_per_m3_K": 2.21, "heat_carriers": {"median_free_path_nm": 68, "median_speed_km_per_s": 4.4, "median_lifetime_ps": 13, "percent_of_heat_capacity_that_carries_half_the_heat": 2.1}, "frequency_below_which_heat_is_carried_cm-1": {"50%": 113, "90%": 261}, "percent_of_heat_by_frequency_cm-1": {"0 to 50": 13, "50 to 100": 30, "100 to 150": 26, "150 to 200": 13, "200 to 250": 8, "250 to 300": 5, "300 to 350": 4, "over 350": 2}, "percent_of_heat_by_branch": {"1": 28, "2": 23, "3": 22, "4": 8, "5": 3, "6": 2, "7 to 30": 14}, "modes_that_carry_the_most_heat": [{"branch": 3, "at": "q = (0, 0, 1/13)", "equivalent_wavevectors": 2, "frequency_cm-1": 54, "speed_km_per_s": 7.7, "lifetime_ps": 96, "percent_of_heat": 2.5}, {"branch": 3, "at": "q = (0, 1/9, 1/13)", "equivalent_wavevectors": 4, "frequency_cm-1": 67, "speed_km_per_s": 7.5, "lifetime_ps": 49, "percent_of_heat": 1.9}, {"branch": 1, "at": "q = (0, 1/9, 1/13)", "equivalent_wavevectors": 4, "frequency_cm-1": 39, "speed_km_per_s": 4.3, "lifetime_ps": 140, "percent_of_heat": 1.9}, {"branch": 3, "at": "q = (1/9, 1/9, 1/13)", "equivalent_wavevectors": 8, "frequency_cm-1": 101, "speed_km_per_s": 8.8, "lifetime_ps": 18, "percent_of_heat": 1.8}, {"branch": 2, "at": "q = (1/9, 1/9, 1/13)", "equivalent_wavevectors": 8, "frequency_cm-1": 57, "speed_km_per_s": 5.1, "lifetime_ps": 49, "percent_of_heat": 1.6}, {"branch": 3, "at": "q = (1/9, 0, 1/13)", "equivalent_wavevectors": 4, "frequency_cm-1": 82, "speed_km_per_s": 8.1, "lifetime_ps": 31, "percent_of_heat": 1.4}, {"branch": 3, "at": "q = (1/9, 1/9, 0)", "equivalent_wavevectors": 4, "frequency_cm-1": 93, "speed_km_per_s": 9.9, "lifetime_ps": 19, "percent_of_heat": 1.3}, {"branch": 3, "at": "q = (0, 1/9, 0)", "equivalent_wavevectors": 2, "frequency_cm-1": 47, "speed_km_per_s": 8.0, "lifetime_ps": 60, "percent_of_heat": 1.3}], "heat_capacity_weighted_anharmonic_linewidth_percent_of_frequency": 0.79, "cubic_forces_at_classical_thermal_displacements_percent_of_harmonic": 15, "four_phonon_percent_of_heat_carrying_phonons_scattering": 6, "tunnelling_percent_of_conductivity": 1}, "structure": {"cell": {"a": 5.264, "b": 6.401, "c": 3.718}, "sites": [["Mg", "4g", 0.3917, 0.2089, 0], ["C", "2a", 0, 0, 0], ["C", "4g", 0.207, 0.8827, 0]], "relaxed_in": "r²SCAN", "starting_structure": "a calculated one from the Materials Project"}, "ground_state": {"method": "r²SCAN", "program": "dft", "energy_above_hull_meV_per_atom": 59, "magnetic_order": "none"}, "notes_on_the_results": {"notes": ["The conductivity would be 7% higher without four-phonon scattering, and 3% lower in the relaxation-time approximation.", "Our own correction for the longest sound waves, which phono3py's mesh samples poorly, gives 10% of the conductivity.", "A separate calculation of its harmonic spectrum, by frozen waves, found no imaginary mode at its own wavevectors."]}, "run_times": {"this_property": ["Drawing of randomly displaced supercells: 1 s on 4 vCPUs (AMD EPYC).", "r²SCAN single point, 70 runs: from 9 s (30 atoms, 18 k-points) to 19 s (50 atoms, 2×2×2 k-mesh) on 4 vCPUs (AMD EPYC), summing to 16 min.", "r²SCAN single point, 62 runs: from 6 s (40 atoms, 15 k-points) to 13 s (50 atoms, 3×3×3 k-mesh) on 16 vCPUs (AMD EPYC), summing to 8.8 min.", "r²SCAN DFPT permittivity and Born charges with their ground state (10 atoms, 120 k-points, further k-points of its own for the field's response): 8 s on 16 vCPUs (AMD EPYC).", "phono3py and FourPhonon, phonon Boltzmann transport with three-phonon scattering and randomly sampled four-phonon processes, after a fit of force constants to given forces (10 atoms, 1,053 three-phonon q-points): 7.6 min on 16 vCPUs (AMD EPYC).", "Together these used 5.5 vCPU-hours."]}}